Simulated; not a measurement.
{"formula": "C32H32N2", "space_group": "P-1", "property": "effective masses", "method": {"name": "r²SCAN+rVV10 without spin–orbit coupling or phonons, as the bare bands' conductivity masses, averaged over each edge's carriers at 300 K", "program": "The DFT code and BoltzTraP2 26.3.1"}, "notes": ["A carrier's mass is the harmonic mean over directions.", "The distance to the next band is the least at one k-point, among the states within 0.1 eV of the edge.", "A density-of-states mass gives the effective density of states at 300 K, and can lie under the conductivity mass where a band isn't parabolic.", "Values are capped at 50 mₑ. A heavier mass is only rough, and the interpolation's noise can make it far too light.", "Coordinates of k are in the reciprocal axes of the conventional cell.", "The remaining notes are on the crystal's structure and ground state.", "In a crystal of molecules, the gap in r²SCAN+rVV10 was typically 35 to 45% narrower than by G₀W₀ in our tests."], "structure": {"cell": {"a": 7.4, "b": 7.365, "c": 11.28, "alpha": 89.38, "beta": 101.69, "gamma": 112.68}, "sites": [["C", "2i", 0.0048, 0.0777, 0.0425], ["C", "2i", 0.0168, 0.3761, 0.2076], ["C", "2i", 0.1146, 0.3837, 0.7385], ["C", "2i", 0.1352, 0.6907, 0.8994], ["C", "2i", 0.1389, 0.8383, 0.9763], ["C", "2i", 0.1577, 0.1517, 0.1469], ["C", "2i", 0.1639, 0.2963, 0.2268], ["C", "2i", 0.1696, 0.5717, 0.4025], ["C", "2i", 0.2463, 0.002, 0.6183], ["C", "2i", 0.2923, 0.6046, 0.9277], ["C", "2i", 0.2844, 0.0784, 0.5083], ["C", "2i", 0.3176, 0.5206, 0.8122], ["C", "2i", 0.3756, 0.7159, 0.392], ["C", "2i", 0.3963, 0.069, 0.7232], ["C", "2i", 0.4155, 0.7902, 0.2822], ["C", "2i", 0.4723, 0.219, 0.5037], ["H", "2i", 0.0487, 0.2546, 0.7893], ["H", "2i", 0.1316, 0.3282, 0.6537], ["H", "2i", 0.1171, 0.6403, 0.4663], ["H", "2i", 0.1008, 0.8909, 0.6232], ["H", "2i", 0.1837, 0.4411, 0.4447], ["H", "2i", 0.1694, 0.0258, 0.4256], ["H", "2i", 0.2635, 0.8918, 0.0541], ["H", "2i", 0.2763, 0.097, 0.168], ["H", "2i", 0.2479, 0.4867, 0.9894], ["H", "2i", 0.2871, 0.3505, 0.3048], ["H", "2i", 0.2979, 0.736, 0.2009], ["H", "2i", 0.4164, 0.441, 0.833], ["H", "2i", 0.3857, 0.6412, 0.7571], ["H", "2i", 0.365, 0.0116, 0.8091], ["H", "2i", 0.4351, 0.7173, 0.9759], ["H", "2i", 0.5049, 0.2744, 0.4175], ["N", "2i", 0.0174, 0.5107, 0.2921]], "relaxed_in": "r²SCAN+rVV10", "starting_structure": "a measured one from the Crystallography Open Database"}, "values": {"electron_mass_mₑ": 4.9, "electron_masses_by_direction_mₑ": {"at 3° from the normal to the ac plane": 2.3, "at 23° from [10−1]": 8.8, "at 3° from [101]": 16}, "electron_density_of_states_mass_mₑ": 5.4, "effective_density_of_conduction_states_at_300_K_per_cm3": 3.1e+20, "conduction_bottom_at": "zone-boundary point k = (0.5, −0.5, 0)", "distance_to_the_next_conduction_band_eV": 0.01, "hole_mass_mₑ": 7.2, "hole_masses_by_direction_mₑ": {"at 9° from b": 2.9, "at 9° from the normal to the ab plane": 17, "at 10° from the normal to the bc plane": "over 50"}, "hole_density_of_states_mass_mₑ": 6.2, "effective_density_of_valence_states_at_300_K_per_cm3": 3.9e+20, "valence_top_at": "zone-boundary point k = (0, 0.5, −0.5)", "distance_to_the_next_valence_band_eV": 0.89}, "ground_state": {"method": "r²SCAN+rVV10", "program": "dft", "energy_above_hull_meV_per_atom": 135, "magnetic_order": "none"}, "notes_on_the_results": {"notes": ["Holes, whose edge lies at the zone-boundary point k = (0, 0.5, −0.5): 2.92 mₑ at 9° from b, 16.9 at 9° from the normal to the ab plane and 61 at 10° from the normal to the bc plane, with a harmonic mean of 7.17. Their density-of-states mass, with all bands and valleys, is 6.21 mₑ. At the edge's own wavevector, the next band lies 0.94 eV lower. Among the states within 0.1 eV of the edge, that vertical distance falls to about 0.89 eV.", "The remaining notes are on the crystal's structure and ground state.", "Its volume ends 7% smaller than in the measured structure from which it began. The calculation leaves out thermal and zero-point expansion."], "on_the_method": {"known_error": "We have no test on crystals of molecules or on bands as narrow as its electrons' and holes', whose masses depend strongly on the functional, and whose real carriers often hop as small polarons."}}, "run_times": {"this_property": ["r²SCAN+rVV10 single point with band energies, 5 runs (66 atoms, 18 k-points): from 12 s (bands at 46 k-points) to 45 s (bands at 320 k-points) on 16 vCPUs, summing to 2.7 min.", "BoltzTraP2, band interpolation and Boltzmann transport (66 atoms, 6 bands, 483 irreducible k-points): 5 s on 4 vCPUs (AMD EPYC).", "Together these used 44 vCPU-minutes."]}}